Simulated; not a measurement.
{"formula": "Ba2Sb2O2Se3", "space_group": "C2/m", "property": "band gap under pressure", "method": {"name": "r²SCAN+rVV10, from cells of slightly less and more volume with the shape and atoms relaxed, at 0 K", "program": "dft", "known_error": "In our tests of r²SCAN on nine mostly stiff crystals without moments, the gap's dE/d ln V was on average 1.0 eV from the measured one and its dE/dP 7 meV per GPa, though a soft crystal's error per GPa can be many times that."}, "notes": ["The slopes leave out spin–orbit coupling, which can change them.", "The remaining notes are on the crystal's structure and ground state.", "Without spin–orbit coupling, a narrow gap in r²SCAN+rVV10 of a compound of Sb, Te, Hg or Tl can be too wide as well as too narrow."], "caution": "Some of these results are doubtful; see the notes after them.", "structure": {"cell": {"a": 13.799, "b": 4.124, "c": 9.844, "beta": 124.41}, "sites": [["Ba", "4i", 0.0937, 0, 0.3903], ["Sb", "4i", 0.3129, 0, 0.8584], ["O", "4i", 0.3152, 0, 0.662], ["Se", "2a", 0, 0, 0], ["Se", "4i", 0.3586, 0, 0.2843]], "relaxed_in": "r²SCAN+rVV10", "starting_structure": "a guess, made by putting other elements into another crystal's structure, and relaxing or resizing it with learned potentials"}, "values": {"gap_slope_with_pressure_meV_per_GPa": null, "gap_slope_with_log_volume_eV": null, "least_direct_gap_slope_with_log_volume_eV": 0.45, "hydrostatic_bulk_modulus_GPa": 38.8}, "ground_state": {"method": "r²SCAN+rVV10", "program": "dft", "energy_above_hull_meV_per_atom": 0, "band_gap_eV": 1.17, "band_gap_with_spin_orbit_eV": 1.11, "magnetic_order": "none"}, "notes_on_the_results": {"notes": ["With 2% less and more volume (steps of 0.02 in ln V), and the shape and atoms relaxed, the pressure changes by +0.83 and −0.72 GPa, which is a bulk modulus of 38.8 GPa. Each 1% of volume changes a by 0.41%, b by 0.23% and c by 0.55%, and the angles too.", "The r²SCAN+rVV10 gap changes by −22 meV when squeezed and by +11 meV when stretched. Those make no single slope, as the bottom of the conduction bands moves to another k-point when stretched. The squeezed side alone gives a dE/d ln V of 1.12 eV and the stretched side 0.53, and neither counts as a result.", "The least direct gap changes by −11 meV when squeezed and by +7 meV when stretched, so its dE/d ln V is 0.45 eV and its dE/dP is −11.5 meV per GPa.", "A slope of under 1 eV in the volume is within the method's error, so even its sign is unsure."]}, "run_times": {"this_property": ["r²SCAN+rVV10 relaxation in a fixed cell, 7 runs (9 atoms, 180 k-points): from 14 s (3 steps) to 22 s (5 steps) on 16 vCPUs (AMD EPYC), summing to 2.2 min.", "r²SCAN+rVV10 single point with band energies, 3 runs (9 atoms, 48 k-points): from 7 s (bands at 63 k-points) to 9 s (bands at 62 k-points) on 16 vCPUs (AMD EPYC), summing to 25 s.", "Together these used 42 vCPU-minutes."]}}